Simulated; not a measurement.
{"formula": "SrTaO2N", "space_group": "Ima2", "property": "effective masses", "method": {"name": "r²SCAN without spin–orbit coupling or phonons, as the bare bands' conductivity masses, averaged over each edge's carriers at 300 K", "program": "The DFT code and BoltzTraP2 26.3.1", "known_error": "In our tests against HSE06 with spin–orbit coupling, r²SCAN's mean masses were 8% off for the electrons of 12 semiconductors and 13% off for the holes of nine, which were mostly too light."}, "notes": ["A carrier's mass is the harmonic mean over directions.", "The distance to the next band is the least at one k-point, among the states within 0.1 eV of the edge.", "Spin–orbit coupling on its heavy atoms can change the masses markedly.", "Coordinates of k are in the reciprocal axes of the conventional cell.", "The remaining notes are on the crystal's structure and ground state.", "The gap in r²SCAN is typically 20 to 30% too narrow, by our tests.", "With spin–orbit coupling a gap in r²SCAN is usually too narrow, so it needn't be nearer the real one than the gap without."], "values": {"electron_mass_mₑ": 0.52, "electron_masses_by_direction_mₑ": {"along a": 0.32, "along b": 0.49, "along c": 1.5}, "electron_density_of_states_mass_mₑ": 1.0, "effective_density_of_conduction_states_at_300_K_per_cm3": 2.6e+19, "conduction_bottom_at": "Γ", "distance_to_the_next_conduction_band_eV": 0.0, "hole_mass_mₑ": 0.6, "hole_masses_by_direction_mₑ": {"along a": 0.24, "along b": 1.3, "along c": 12}, "hole_density_of_states_mass_mₑ": 1.9, "effective_density_of_valence_states_at_300_K_per_cm3": 6.5e+19, "valence_top_at": "near k = (0, 0, 0.32)", "distance_to_the_next_valence_band_eV": 0.79}, "structure": {"cell": {"a": 5.714, "b": 5.743, "c": 7.978}, "sites": [["Sr", "4b", 0.25, 0.2473, 0], ["Ta", "4b", 0.25, 0.7335, 0.2466], ["O", "4a", 0, 0, 0.2096], ["O", "4b", 0.25, 0.6975, 0.9895], ["N", "4a", 0, 0, 0.7644]], "relaxed_in": "r²SCAN", "starting_structure": "a calculated one from the Alexandria database"}, "ground_state": {"method": "r²SCAN", "program": "dft", "energy_above_hull_meV_per_atom": 0, "magnetic_order": "none"}, "run_times": {"this_property": ["r²SCAN single point with band energies, 3 runs (10 atoms, 4×4×4 k-mesh): from 9 s (bands at 1 k-point) to 22 s (bands at 77 k-points) on 4 vCPUs (Intel Xeon), summing to 51 s.", "r²SCAN single point with band energies, 4 runs (10 atoms, 4×4×4 k-mesh): from 10 s to 20 s (both of those: bands at 320 k-points) on 16 vCPUs (Intel Xeon), summing to 59 s.", "BoltzTraP2, band interpolation and Boltzmann transport (10 atoms, 4 bands, 728 irreducible k-points): 54 s on 4 vCPUs (AMD EPYC).", "Together these used 23 vCPU-minutes."]}}